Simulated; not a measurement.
{"material": "monolayer GeSe on Bi(0001)", "family": "contacts to monolayer semiconductors", "design": {"channel": "GeSe", "contact": "Bi", "face": null}, "system": "monolayer GeSe on Bi(0001)", "channel": "GeSe", "contact": "Bi", "contact_structure": "arsenic type", "contact_face": "(0001)", "method": "One unstrained sheet on a slab of the contact, relaxed in r²SCAN+rVV10 by our DFT code, with 0.1 eV of Gaussian smearing, from a structure that the learned potential PET-MAD had chosen and relaxed. The free sheet's HSE06 band edges, with spin–orbit shifts from r²SCAN in VASP, are placed by the electrostatic potential at the sheet's innermost atoms. The values are the cells' weighted mean.", "check_against_measurements": {"summary": "Against published spectra of 18 monolayers on clean conductors (such as those of Bruix et al.), hole barriers were 0.20 eV off (root mean square, and 0.64 at worst), and the change from one channel to another 0.13 eV off, while three monolayer transistors' electron barriers (Xing et al. and Liu et al.) were 0.16 to 0.63 eV under the calculated ones. The change from one contact to another is much less sure: in those spectra it was 0.23 eV off, no better than predicting no change (0.20), and in devices, mostly of thicker flakes that were calculated as one sheet, it was 0.34 eV off against 0.42, a gain that rests on one laboratory's series, with only 5 of 14 large calculated changes measured at half their size or more. One more measured contact gave no result, as its relaxation didn't settle. A later comparison, with one spectrum each of MoSSe, WSSe, PtTe₂, phosphorene, arsenene and PbI₂ (such as that of Sakano et al.), was worse: their hole barriers were 0.38 eV off (0.73 for phosphorene), and a change of channel 0.41 eV, against 0.73 for predicting none. Beyond those, only the dichalcogenides of Mo and W, PtSe₂, InSe and GaSe were compared. The other properties, the metallic compounds and most of the other contacts weren't.", "properties": {"electron barrier": {"bar": "missed, with an error of 0.23 eV in a change of contact in spectra, against 0.20 for predicting no change, though it met the bar in devices and, over all the spectra, for a change of channel", "least_change_taken_as_resolved": "0.45 eV"}, "hole barrier": {"bar": "missed, with an error of 0.23 eV in a change of contact in spectra, against 0.20 for predicting no change, though it met the bar in devices and, over all the spectra, for a change of channel", "least_change_taken_as_resolved": "0.45 eV"}}, "failed": {"a barrier's change between two contacts, against spectra": "an error in a change of 0.23 eV, against a bar of 0.40 and 0.20 for predicting no change, though it beat that against devices"}}, "limits": "This is an ideal, clean and static contact to an undoped sheet, unlike a metal that is evaporated straight onto one. The free sheet's edges are moved rigidly, which leaves out the contact's screening of the gap and the mixing of their states. Barriers read from transistors can be far lower. Only pure Fe, Co and Ni have spin, and no charge density wave is looked for, though a contact's free top layer can relax into one. The sheet can shift one thin slab's work function by up to about 0.3 eV.", "definitions": "The electron barrier is the sheet's conduction edge less the Fermi level, and the hole barrier the Fermi level less its valence edge. The spacing is between the two facing planes of atoms. The work of separation parts the two without letting either relax.", "free_sheet": {"structure": "puckered", "lattice_A": [3.768, 4.628], "ionisation_energy_eV": 5.114, "electron_affinity_eV": 3.244}, "values": {"electron_barrier_eV": 0.986, "hole_barrier_eV": 0.884, "work_function_of_slab_underside_eV": 4.112, "vacuum_level_change_on_adding_sheet_eV": 0.24, "rigid_work_of_separation_J_per_m2": 0.385, "spacing_between_outer_planes_A": 3.171}, "cells": [{"contact_thickness": "6 planes", "contact_strains": [0.024, -0.0372], "area_A2": 34.88, "weight": 0.5, "values": {"electron_barrier_eV": 0.98, "hole_barrier_eV": 0.891, "work_function_of_slab_underside_eV": 4.109, "vacuum_level_change_on_adding_sheet_eV": 0.236, "rigid_work_of_separation_J_per_m2": 0.383, "spacing_between_outer_planes_A": 3.173}, "largest_force_eV_per_A": 0.004, "structure_from_learned_potential": {"cell_A": [[0.0, 4.628, 0.0], [-7.537, 0.0, 0.0], [0.0, 0.0, 29.821]], "symbols": ["Ge", "Ge", "Se", "Se", "Ge", "Ge", "Se", "Se", "Bi", "Bi", "Bi", "Bi", "Bi", "Bi", "Bi", "Bi", "Bi", "Bi", "Bi", "Bi"], "positions_A": [[-7.394, 3.065, 20.189], [-5.506, 5.42, 22.813], [-7.389, 3.691, 22.639], [-5.503, 5.976, 20.318], [-3.624, 3.087, 20.177], [-1.743, 5.416, 22.821], [-3.624, 3.697, 22.671], [-1.748, 5.974, 20.328], [-3.556, 2.312, 17.008], [0.2, -0.019, 17.084], [-6.135, 2.32, 15.439], [-2.328, 4.605, 15.42], [-5.024, 4.628, 12.878], [-1.256, 2.314, 12.878], [0.0, 0.0, 11.257], [-3.768, 2.314, 11.257], [-6.28, 2.314, 8.627], [-2.512, 4.628, 8.627], [-1.256, 2.314, 7.0], [-5.024, 4.628, 7.0]]}, "structure_after_dft": {"cell_A": [[0.0, 4.628, 0.0], [-7.537, 0.0, 0.0], [0.0, 0.0, 29.821]], "symbols": ["Ge", "Ge", "Se", "Se", "Ge", "Ge", "Se", "Se", "Bi", "Bi", "Bi", "Bi", "Bi", "Bi", "Bi", "Bi", "Bi", "Bi", "Bi", "Bi"], "positions_A": [[-7.412, 3.048, 20.127], [-5.521, 5.395, 22.74], [-7.414, 3.676, 22.587], [-5.518, 5.953, 20.248], [-3.646, 3.08, 20.118], [-1.765, 5.399, 22.74], [-3.644, 3.673, 22.637], [-1.771, 5.955, 20.249], [-3.606, 2.294, 16.974], [0.161, 0.037, 17.051], [-6.194, 2.363, 15.393], [-2.378, 4.599, 15.378], [-5.024, 4.628, 12.904], [-1.256, 2.314, 12.904], [0.0, 0.0, 11.285], [-3.768, 2.314, 11.285], [-6.28, 2.314, 8.777], [-2.512, 4.628, 8.777], [-1.256, 2.314, 7.151], [-5.024, 4.628, 7.151]]}}, {"contact_thickness": "8 planes", "contact_strains": [0.024, -0.0372], "area_A2": 34.88, "weight": 0.5, "values": {"electron_barrier_eV": 0.992, "hole_barrier_eV": 0.878, "work_function_of_slab_underside_eV": 4.115, "vacuum_level_change_on_adding_sheet_eV": 0.244, "rigid_work_of_separation_J_per_m2": 0.387, "spacing_between_outer_planes_A": 3.169}, "largest_force_eV_per_A": 0.007, "structure_from_learned_potential": {"cell_A": [[0.0, 4.628, 0.0], [-7.537, 0.0, 0.0], [0.0, 0.0, 34.001]], "symbols": ["Ge", "Ge", "Se", "Se", "Ge", "Ge", "Se", "Se", "Bi", "Bi", "Bi", "Bi", "Bi", "Bi", "Bi", "Bi", "Bi", "Bi", "Bi", "Bi", "Bi", "Bi", "Bi", "Bi"], "positions_A": [[-7.392, 3.055, 24.372], [-5.504, 5.408, 26.998], [-7.389, 3.68, 26.822], [-5.501, 5.965, 24.504], [-3.623, 3.076, 24.362], [-1.742, 5.407, 27.001], [-3.622, 3.687, 26.856], [-1.747, 5.963, 24.508], [-3.552, 2.316, 21.195], [0.207, -0.012, 21.271], [-6.13, 2.327, 19.62], [-2.323, 4.61, 19.605], [-5.024, 4.628, 17.063], [-1.256, 2.314, 17.063], [0.0, 0.0, 15.44], [-3.768, 2.314, 15.44], [-6.28, 2.314, 12.868], [-2.512, 4.628, 12.868], [-1.256, 2.314, 11.25], [-5.024, 4.628, 11.25], [0.0, 0.0, 8.63], [-3.768, 2.314, 8.63], [-2.512, 0.0, 7.0], [-6.28, 2.314, 7.0]]}, "structure_after_dft": {"cell_A": [[0.0, 4.628, 0.0], [-7.537, 0.0, 0.0], [0.0, 0.0, 34.001]], "symbols": ["Ge", "Ge", "Se", "Se", "Ge", "Ge", "Se", "Se", "Bi", "Bi", "Bi", "Bi", "Bi", "Bi", "Bi", "Bi", "Bi", "Bi", "Bi", "Bi", "Bi", "Bi", "Bi", "Bi"], "positions_A": [[-7.41, 3.037, 24.27], [-5.521, 5.385, 26.884], [-7.413, 3.666, 26.731], [-5.516, 5.943, 24.392], [-3.645, 3.071, 24.264], [-1.764, 5.389, 26.884], [-3.644, 3.663, 26.784], [-1.77, 5.944, 24.394], [-3.593, 2.293, 21.122], [0.174, 0.039, 21.2], [-6.181, 2.366, 19.544], [-2.364, 4.598, 19.528], [-5.024, 4.628, 17.056], [-1.256, 2.314, 17.056], [0.0, 0.0, 15.431], [-3.768, 2.314, 15.431], [-6.28, 2.314, 12.963], [-2.512, 4.628, 12.963], [-1.256, 2.314, 11.341], [-5.024, 4.628, 11.341], [0.0, 0.0, 8.832], [-3.768, 2.314, 8.832], [-2.512, 0.0, 7.209], [-6.28, 2.314, 7.209]]}}], "run_times": ["starting structure from the learned potential PET-MAD, 2 runs (20 to 24 atoms): 15 to 21 s each on 16 vCPUs (AMD EPYC).", "r²SCAN+rVV10 relaxation in our DFT code, 2 runs (20 to 24 atoms): 118 to 148 s each on 16 vCPUs (AMD EPYC).", "r²SCAN+rVV10 single point in our DFT code, 2 runs (20 to 24 atoms): 56 to 75 s each on 16 vCPUs (AMD EPYC, Intel Xeon).", "r²SCAN+rVV10 single points on the whole and its two parts in our DFT code, 2 runs (20 to 24 atoms): 68 to 72 s each on 16 vCPUs (AMD EPYC, Intel Xeon)."]}